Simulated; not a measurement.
{"series": "Ions by the loss of H from InH₃₋ₙFₙ, in the gas", "what_changes": "the number of H ligands that F replaces, n", "about": "These values are gathered from the members' own records, and the series may have further members that aren't given here. A pair of members is compared in the methods that have both. The methods disagree on it if two put it in opposite orders, each by more than any stated margin, and it's otherwise too close to tell if one is within that margin. Signs are counted likewise. A percentage is null where the mean size is within the margin. Agreement between methods doesn't show that they're right.", "quantities": [{"quantity": "the threshold at 0 K of dissociative attachment, with the electron on what is lost, in eV", "methods_and_checks": ["A threshold is the least energy that an electron has to bring for the parts at rest, with no barrier or resonance calculated, and a negative one means that the step gives out energy. Single points in PySCF, in a triple-zeta basis with diffuse functions (quadruple zeta for CCSD(T)), on ωB97X-D3(BJ) structures, with a shared spin–orbit shift and, unless the value is vertical, zero-point energy. A member may never have been made. Each ion has the lowest form that any start reached. Other isomers weren't searched for, and may lie lower. Thresholds of attachment aren't checked against measurements."], "members": [{"member": "e⁻ + InH3 → InH2 + H⁻", "ωB97M-V": 2.3, "PBE0-D3(BJ)": 2.33, "r²SCAN-D4": 2.25, "B2GP-PLYP-D3(BJ)": 2.44, "CCSD(T)": 2.32}, {"member": "e⁻ + InH2F → InHF + H⁻", "ωB97M-V": 2.2, "PBE0-D3(BJ)": 2.21, "r²SCAN-D4": 2.11, "B2GP-PLYP-D3(BJ)": 2.32, "CCSD(T)": 2.22}, {"member": "e⁻ + InHF2 → InF2 + H⁻", "ωB97M-V": 2.18, "PBE0-D3(BJ)": 2.19, "r²SCAN-D4": 2.1, "B2GP-PLYP-D3(BJ)": 2.31, "CCSD(T)": 2.23}], "agreement": {"margin": 0.05, "all methods": {"on_each_member's_sign": {"agree": 3, "disagree": 0}, "on_each_pair's_order": {"agree": 2, "disagree": 0, "too_close_to_tell": 1}}, "PBE0-D3(BJ) against ωB97M-V": {"on_each_member's_sign": {"agree": 3, "disagree": 0}, "on_each_pair's_order": {"agree": 2, "disagree": 0, "too_close_to_tell": 1}, "mean_difference": 0.0167, "mean_absolute_difference_as_percent_of_the_mean_size": 0.7, "mean_absolute_difference_in_changes_between_members_as_percent_of_their_mean_size": 16.7}, "r²SCAN-D4 against ωB97M-V": {"on_each_member's_sign": {"agree": 3, "disagree": 0}, "on_each_pair's_order": {"agree": 2, "disagree": 0, "too_close_to_tell": 1}, "mean_difference": -0.0733, "mean_absolute_difference_as_percent_of_the_mean_size": 3.3, "mean_absolute_difference_in_changes_between_members_as_percent_of_their_mean_size": 33.3}, "B2GP-PLYP-D3(BJ) against ωB97M-V": {"on_each_member's_sign": {"agree": 3, "disagree": 0}, "on_each_pair's_order": {"agree": 2, "disagree": 0, "too_close_to_tell": 1}, "mean_difference": 0.13, "mean_absolute_difference_as_percent_of_the_mean_size": 5.8, "mean_absolute_difference_in_changes_between_members_as_percent_of_their_mean_size": 16.7}, "CCSD(T) against ωB97M-V": {"on_each_member's_sign": {"agree": 3, "disagree": 0}, "on_each_pair's_order": {"agree": 2, "disagree": 0, "too_close_to_tell": 1}, "mean_difference": 0.03, "mean_absolute_difference_as_percent_of_the_mean_size": 1.3, "mean_absolute_difference_in_changes_between_members_as_percent_of_their_mean_size": 25.0}}}, {"quantity": "the threshold at 0 K of dissociative ionisation, in eV", "methods_and_checks": ["A threshold is the least energy that an electron has to bring for the parts at rest, with no barrier or resonance calculated, and a negative one means that the step gives out energy. Single points in PySCF, in a triple-zeta basis with diffuse functions (quadruple zeta for CCSD(T)), on ωB97X-D3(BJ) structures, with a shared spin–orbit shift and, unless the value is vertical, zero-point energy. A member may never have been made. Each ion has the lowest form that any start reached. Other isomers weren't searched for, and may lie lower. The check that follows covers only the members that are marked as within it. On 16 measured thresholds of dissociative ionisation (of halomethanes, three hydrides and three carbonyls), ωB97M-V is off by a mean of 0.25 eV (2.1%), which passes the limit of 3% that was set beforehand, as do its trends."], "members": [{"member": "e⁻ + InH3 → InH2⁺ + H + 2 e⁻", "ωB97M-V": 9.72, "PBE0-D3(BJ)": 9.62, "r²SCAN-D4": 9.72, "B2GP-PLYP-D3(BJ)": 9.6, "CCSD(T)": 9.72}, {"member": "e⁻ + InH2F → InHF⁺ + H + 2 e⁻", "ωB97M-V": 10.62, "PBE0-D3(BJ)": 10.51, "r²SCAN-D4": 10.59, "B2GP-PLYP-D3(BJ)": 10.53, "CCSD(T)": 10.63}, {"member": "e⁻ + InHF2 → InF2⁺ + H + 2 e⁻", "ωB97M-V": 11.93, "PBE0-D3(BJ)": 11.81, "r²SCAN-D4": 11.88, "B2GP-PLYP-D3(BJ)": 11.87, "CCSD(T)": 11.95}], "agreement": {"margin": 0.05, "all methods": {"on_each_member's_sign": {"agree": 3, "disagree": 0}, "on_each_pair's_order": {"agree": 3, "disagree": 0}}, "PBE0-D3(BJ) against ωB97M-V": {"on_each_member's_sign": {"agree": 3, "disagree": 0}, "on_each_pair's_order": {"agree": 3, "disagree": 0}, "mean_difference": -0.11, "mean_absolute_difference_as_percent_of_the_mean_size": 1.0, "mean_absolute_difference_in_changes_between_members_as_percent_of_their_mean_size": 0.9}, "r²SCAN-D4 against ωB97M-V": {"on_each_member's_sign": {"agree": 3, "disagree": 0}, "on_each_pair's_order": {"agree": 3, "disagree": 0}, "mean_difference": -0.0267, "mean_absolute_difference_as_percent_of_the_mean_size": 0.2, "mean_absolute_difference_in_changes_between_members_as_percent_of_their_mean_size": 2.3}, "B2GP-PLYP-D3(BJ) against ωB97M-V": {"on_each_member's_sign": {"agree": 3, "disagree": 0}, "on_each_pair's_order": {"agree": 3, "disagree": 0}, "mean_difference": -0.09, "mean_absolute_difference_as_percent_of_the_mean_size": 0.8, "mean_absolute_difference_in_changes_between_members_as_percent_of_their_mean_size": 2.7}, "CCSD(T) against ωB97M-V": {"on_each_member's_sign": {"agree": 3, "disagree": 0}, "on_each_pair's_order": {"agree": 3, "disagree": 0}, "mean_difference": 0.01, "mean_absolute_difference_as_percent_of_the_mean_size": 0.1, "mean_absolute_difference_in_changes_between_members_as_percent_of_their_mean_size": 0.9}}}, {"quantity": "the threshold at 0 K of dissociative attachment, with the electron on what remains, in eV", "methods_and_checks": ["A threshold is the least energy that an electron has to bring for the parts at rest, with no barrier or resonance calculated, and a negative one means that the step gives out energy. Single points in PySCF, in a triple-zeta basis with diffuse functions (quadruple zeta for CCSD(T)), on ωB97X-D3(BJ) structures, with a shared spin–orbit shift and, unless the value is vertical, zero-point energy. A member may never have been made. Each ion has the lowest form that any start reached. Other isomers weren't searched for, and may lie lower. Thresholds of attachment aren't checked against measurements."], "members": [{"member": "e⁻ + InH3 → InH2⁻ + H", "ωB97M-V": 1.71, "PBE0-D3(BJ)": 1.59, "r²SCAN-D4": 1.62, "B2GP-PLYP-D3(BJ)": 1.63, "CCSD(T)": 1.63}, {"member": "e⁻ + InH2F → InHF⁻ + H", "ωB97M-V": 0.97, "PBE0-D3(BJ)": 0.88, "r²SCAN-D4": 0.92, "B2GP-PLYP-D3(BJ)": 0.86, "CCSD(T)": 0.91}, {"member": "e⁻ + InHF2 → InF2⁻ + H", "ωB97M-V": -0.23, "PBE0-D3(BJ)": -0.29, "r²SCAN-D4": -0.25, "B2GP-PLYP-D3(BJ)": -0.39, "CCSD(T)": -0.27}], "agreement": {"margin": 0.05, "all methods": {"on_each_member's_sign": {"agree": 3, "disagree": 0}, "on_each_pair's_order": {"agree": 3, "disagree": 0}}, "PBE0-D3(BJ) against ωB97M-V": {"on_each_member's_sign": {"agree": 3, "disagree": 0}, "on_each_pair's_order": {"agree": 3, "disagree": 0}, "mean_difference": -0.09, "mean_absolute_difference_as_percent_of_the_mean_size": 9.3, "mean_absolute_difference_in_changes_between_members_as_percent_of_their_mean_size": 3.1}, "r²SCAN-D4 against ωB97M-V": {"on_each_member's_sign": {"agree": 3, "disagree": 0}, "on_each_pair's_order": {"agree": 3, "disagree": 0}, "mean_difference": -0.0533, "mean_absolute_difference_as_percent_of_the_mean_size": 5.5, "mean_absolute_difference_in_changes_between_members_as_percent_of_their_mean_size": 3.6}, "B2GP-PLYP-D3(BJ) against ωB97M-V": {"on_each_member's_sign": {"agree": 3, "disagree": 0}, "on_each_pair's_order": {"agree": 3, "disagree": 0}, "mean_difference": -0.117, "mean_absolute_difference_as_percent_of_the_mean_size": 12.0, "mean_absolute_difference_in_changes_between_members_as_percent_of_their_mean_size": 4.1}, "CCSD(T) against ωB97M-V": {"on_each_member's_sign": {"agree": 3, "disagree": 0}, "on_each_pair's_order": {"agree": 3, "disagree": 0}, "mean_difference": -0.06, "mean_absolute_difference_as_percent_of_the_mean_size": 6.2, "mean_absolute_difference_in_changes_between_members_as_percent_of_their_mean_size": 2.1}}}]}